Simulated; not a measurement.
{"property": "binding energies and charge levels of a defect pair", "host": "4H-SiC", "formula": "SiC", "space_group": "P6_3mc", "defect": "Al on a site of Si next to Cl on a site of C", "symbol": "Al_Si–Cl_C", "method": "The defects' values and the gaps are calculated by DFT, and not measured. The main ones are the hybrid HSE06's, with r²SCAN's beside them where those were obtained. The program is the DFT code, a plane-wave PAW code, at 420 eV, with one mean-value k-point in each supercell. In every functional the cell is held at r²SCAN's lattice, and the host's sites and the distances between them are r²SCAN's. At each charge r²SCAN relaxed many starts in the small cell (sites, bonds made or broken, spins and random moves), and the best of those in the main cell. HSE06 then relaxed the best few at the charges that might be stable, with further starts where a carrier might settle on one atom. In the main cell the lowest states' energies add r²SCAN's change from that k-point to a 2×2×2 mesh. Charged cells have Kumagai and Oba's correction (Phys. Rev. B 89, 195205), by our own code, with the static permittivity. Band edges are the perfect crystal's in the same functional, a hybrid's from a coarse mesh plus r²SCAN's change to a fine one, and they aren't shifted to the measured gap. As a check of the size, r²SCAN's lowest structures were relaxed again in the large cell. There is no spin–orbit coupling, dispersion term or vibrational energy. Each run's spin is collinear and fixed. Open shells with no net spin were tried only on dangling bonds in a covalent crystal, or where some moments had turned over by themselves. Holes on separate anions were mostly tried only with parallel spins, so their net spin is undecided.", "known_error": "Against 60 measured levels of pairs, most of them in Si and none a deep one in an oxide, this method's HSE06 missed by 0.09 eV on average and by at most 0.42, so close levels or spins may be in the wrong order, and 14 of the 60 came out metastable or at or beyond a band's edge. Against 18 measured binding energies HSE06 missed by 0.21 eV on average and by at most 0.74, nearly always binding too strongly. Other functionals' values weren't checked against measurements. Levels in wide-gap oxides and nitrides are probably less sure, since they move with the share of exact exchange. The large cell moved about 95% of r²SCAN's levels and bindings by 0.09 eV or less, though it tends to move a layered host's further. Searching 61 defects again, with three times the random moves, found a lower state in HSE06 for 5 of them, by 0.2 to 0.5 eV, and at 7 of 183 stable charges.", "definitions": "The two parts are nearest neighbours of their kinds of site, and an interstitial lies beside its partner or on an atom beside it. A binding energy is the separate parts' energy less the pair's, so it's positive where they attract. At a fixed charge the parts share it in the cheapest way that their counted states allow, which may leave a hole (h⁺) or an electron (e⁻) to the crystal. At a given Fermi level each has its own stable charge, and electrons come and go at that level. A neutral defect is the lowest of its neutral state and its charged ones with their carriers given to the crystal, at the band's edge or self-trapped. Each charge has the lowest sites, shape and spin that were found for it, so a level may join states on unlike sites. Levels are thermodynamic. Stable charges, structures and unlabelled values are HSE06's. A level at or just beyond an edge is of a localised state, and may lie inside the real gap, above all where HSE06's is too narrow. Another functional's values are for the same charges, from its own valence band, and may lie outside its own gap. They're left out where no such state was obtained in it, or its lowest isn't counted. A state isn't counted if a carrier has over 30% of its weight spread on the far half of the atoms, so shallow, hydrogen-like levels are missing, and such a donor or acceptor shows as charged across the gap. Nor is one in which the host breaks down at an extreme charge, by joining its anions with more holes than the parts bring or by further atoms leaving their sites, though most that have a milder charge's shape do count, as do most pairs with v_O at +2. Such states weren't searched in full. A state's energy is its cell's less the perfect cell's, with its electrons exchanged at the valence band's top and no reservoir for its atoms. Its nearest atoms are in Å from its middle. An atom's moment is the spin in its share of the cell, which can be a neighbour's dangling bond's. A small v is a vacancy.", "notes_with_values_in_HSE06_unless_they_name_another_method": ["Some of these results are doubtful; see the notes after them."], "band_gap_eV": {"HSE06": 3.14, "r2SCAN": 2.6}, "binding_energies": {"at_fixed_charge": [{"reaction": "Al_Si(-1) + Cl_C(+3) → Al_Si–Cl_C(+2)", "binding_eV": {"HSE06": 1.98, "r2SCAN": 1.97, "r2SCAN_in_the_large_cell": 1.97}}, {"reaction": "Al_Si(-1) + Cl_C(+2) → Al_Si–Cl_C(+1)", "binding_eV": {"HSE06": 1.63, "r2SCAN": 1.6, "r2SCAN_in_the_large_cell": 1.6}}, {"reaction": "Al_Si(-1) + Cl_C(+1) → Al_Si–Cl_C(0)", "binding_eV": {"HSE06": 1.33, "r2SCAN": 1.31, "r2SCAN_in_the_large_cell": 1.32}}, {"reaction": "Al_Si(-1) + Cl_C(0) → Al_Si–Cl_C(-1)", "binding_eV": {"HSE06": 0.93, "r2SCAN": 0.91, "r2SCAN_in_the_large_cell": 0.95}}, {"reaction": "Al_Si(-1) + Cl_C(-1) → Al_Si–Cl_C(-2)", "binding_eV": {"HSE06": 0.63, "r2SCAN": 0.62, "r2SCAN_in_the_large_cell": 0.68}}], "by_fermi_level_in_HSE06": [{"fermi_level": "the valence band's top", "reaction": "Al_Si(0) + Cl_C(+3) + e⁻ → Al_Si–Cl_C(+2)", "binding_eV": {"HSE06": 1.82}}, {"fermi_level": "mid-gap", "reaction": "Al_Si(-1) + Cl_C(+3) → Al_Si–Cl_C(+2)", "binding_eV": {"HSE06": 1.98}}, {"fermi_level": "the conduction band's bottom", "reaction": "Al_Si(-1) + Cl_C(-1) → Al_Si–Cl_C(-2)", "binding_eV": {"HSE06": 0.63}}], "between_neutral_defects_in_HSE06": {"binding_eV": {"HSE06": 3.68}, "with_their_carriers_in_the_crystal": []}, "further_apart_in_r2SCAN": {"charge": 2, "about": "Some pairings beyond nearest neighbours, on the nearest pair's kinds of site, each relaxed once at its spin, with no search. A negative energy means that it's bound more strongly.", "pairings": [{"sites_apart_Å": 3.15, "energy_above_the_nearest_pair_eV": {"r2SCAN": 0.5}}, {"sites_apart_Å": 3.61, "energy_above_the_nearest_pair_eV": {"r2SCAN": 0.81}}, {"sites_apart_Å": 4.4, "energy_above_the_nearest_pair_eV": {"r2SCAN": 0.94}}]}}, "stable_charges_in_HSE06": [2, 1, 0, -1, -2], "charge_transition_levels": [{"transition": "(+2/+1)", "above_valence_band_eV": {"HSE06": 2.18, "r2SCAN": 1.69, "r2SCAN_in_the_large_cell": 1.7}, "below_conduction_band_in_HSE06_eV": 0.96}, {"transition": "(+1/0)", "above_valence_band_eV": {"HSE06": 2.49, "r2SCAN": 2.06, "r2SCAN_in_the_large_cell": 2.05}, "below_conduction_band_in_HSE06_eV": 0.65}, {"transition": "(0/-1)", "above_valence_band_eV": {"HSE06": 2.91, "r2SCAN": 2.43, "r2SCAN_in_the_large_cell": 2.38}, "below_conduction_band_in_HSE06_eV": 0.23}, {"transition": "(-1/-2)", "above_valence_band_eV": {"HSE06": 3.11, "r2SCAN": 2.7, "r2SCAN_in_the_large_cell": 2.68}, "below_conduction_band_in_HSE06_eV": 0.03}], "parts_alone": {"Al_Si": {"stable_charges_in_HSE06": [0, -1], "charge_transition_levels": [{"transition": "(0/-1)", "above_valence_band_eV": {"HSE06": 0.16}, "below_conduction_band_in_HSE06_eV": 2.98}]}, "Cl_C": {"stable_charges_in_HSE06": [3, 2, 1, 0, -1], "charge_transition_levels": [{"transition": "(+3/+2)", "above_valence_band_eV": {"HSE06": 1.83, "r2SCAN": 1.32, "r2SCAN_in_the_large_cell": 1.33}, "below_conduction_band_in_HSE06_eV": 1.31}, {"transition": "(+2/+1)", "above_valence_band_eV": {"HSE06": 2.19, "r2SCAN": 1.77, "r2SCAN_in_the_large_cell": 1.77}, "below_conduction_band_in_HSE06_eV": 0.95}, {"transition": "(+1/0)", "above_valence_band_eV": {"HSE06": 2.52, "r2SCAN": 2.04, "r2SCAN_in_the_large_cell": 2.02}, "below_conduction_band_in_HSE06_eV": 0.62}, {"transition": "(0/-1)", "above_valence_band_eV": {"HSE06": 2.81, "r2SCAN": 2.4, "r2SCAN_in_the_large_cell": 2.4}, "below_conduction_band_in_HSE06_eV": 0.33}]}}, "states": [{"method": "HSE06, with r²SCAN's change to the finer mesh in its energy", "charge": 2, "stable_for_fermi_levels_eV": [0.0, 2.18], "net_spin_μB": 0, "structure": "One Al lies 0.55 Å from a 4-fold site of Si, with 3 C at 1.91 Å and 1 Cl at 2.39 Å. One Cl lies on a 4-fold site of C, with 3 Si at 2.27 Å and 1 Al at 2.39 Å. Those two atoms are 2.39 Å apart.", "energy_eV": {"HSE06": -729.993}, "of_which_Kumagai_Oba_correction_eV": 0.77, "nearest_atoms": ["Al 0.00 0.00 -1.20", "Cl 0.00 0.00 1.20", "C -1.65 0.95 -1.32", "C 0.00 -1.90 -1.32", "C 1.65 0.95 -1.31", "Si 0.00 2.13 1.99", "Si 1.84 -1.06 1.99", "Si -1.85 -1.06 1.99", "C 0.00 0.00 -3.73"], "next_state_found": {"method": "HSE06, with r²SCAN's change to the finer mesh in its energy", "higher_by_eV": {"HSE06": 0.03}, "net_spin_μB": 0, "structure": "One Al lies 0.39 Å from a 4-fold site of Si, with 3 C at 1.91 Å and 1 Cl at 2.32 Å. One Cl lies on a 4-fold site of C, with 3 Si at 2.26 to 2.34 Å and 1 Al at 2.32 Å. Those two atoms are 2.32 Å apart."}}, {"method": "HSE06, with r²SCAN's change to the finer mesh in its energy", "charge": 1, "stable_for_fermi_levels_eV": [2.18, 2.49], "net_spin_μB": 1, "structure": "One Al lies 0.37 Å from a 4-fold site of Si, with 3 C at 1.91 Å and 1 Cl at 2.30 Å. One Cl lies on a 4-fold site of C, with 3 Si at 2.23 to 2.49 Å and 1 Al at 2.30 Å. Those two atoms are 2.30 Å apart. Its largest moments, in μB, are 0.32 on Si.", "energy_eV": {"HSE06": -727.816}, "of_which_Kumagai_Oba_correction_eV": 0.239, "nearest_atoms": ["Al 0.00 0.00 -1.15", "Cl 0.00 0.00 1.15", "C 0.00 1.88 -1.46", "C 1.63 -0.94 -1.46", "C -1.64 -0.94 -1.46", "Si 1.83 -1.06 1.85", "Si -1.83 -1.06 1.85", "Si 0.00 2.36 1.95"]}, {"method": "HSE06, with r²SCAN's change to the finer mesh in its energy", "charge": 0, "stable_for_fermi_levels_eV": [2.49, 2.91], "net_spin_μB": 0, "structure": "One Al lies 0.34 Å from a 4-fold site of Si, with 3 C at 1.91 to 1.92 Å and 1 Cl at 2.29 Å. One Cl lies on a 4-fold site of C, with 3 Si at 2.22 to 2.61 Å and 1 Al at 2.29 Å. Those two atoms are 2.29 Å apart. Of the host's other atoms, these have drawn together: Si–Si from 3.08 to 2.47 Å, Si–Si from 3.08 to 2.47 Å and Si–Si from 3.08 to 2.49 Å.", "energy_eV": {"HSE06": -725.328}, "of_which_Kumagai_Oba_correction_eV": 0, "nearest_atoms": ["Al 0.00 0.00 -1.14", "Cl 0.00 0.00 1.14", "C 0.00 1.88 -1.48", "C 1.63 -0.95 -1.48", "C -1.64 -0.95 -1.47", "Si -1.83 -1.06 1.82", "Si 1.83 -1.07 1.83", "Si 0.00 2.47 1.97"], "next_state_found": {"method": "HSE06, with r²SCAN's change to the finer mesh in its energy", "higher_by_eV": {"HSE06": 0.06}, "net_spin_μB": 0, "structure": "One Cl lies on a 4-fold site of C, with 3 Si at 2.18 to 2.49 Å and 1 Al at 2.26 Å. One Al lies 0.32 Å from a 4-fold site of Si, with 3 C at 1.91 to 1.92 Å and 1 Cl at 2.26 Å. Those two atoms are 2.26 Å apart. Its largest moments, in μB, are 0.33 on Si and -0.31 on Si. With opposed moments it may be a broken-symmetry stand-in, in which case the true spin state and the gaps to other spins may differ."}}, {"method": "HSE06, with r²SCAN's change to the finer mesh in its energy", "charge": -1, "stable_for_fermi_levels_eV": [2.91, 3.11], "net_spin_μB": 1, "structure": "One Cl lies on a 4-fold site of C, with 3 Si at 2.17 to 2.60 Å and 1 Al at 2.25 Å. One Al lies 0.30 Å from a 4-fold site of Si, with 3 C at 1.92 Å and 1 Cl at 2.25 Å. Those two atoms are 2.25 Å apart. Of the host's other atoms, these have drawn together: Si–Si from 3.08 to 2.49 Å, Si–Si from 3.08 to 2.47 Å and Si–Si from 3.08 to 2.48 Å. Its largest moments, in μB, are 0.32 on Si.", "energy_eV": {"HSE06": -722.414}, "of_which_Kumagai_Oba_correction_eV": 0.066, "nearest_atoms": ["Cl -0.92 -0.53 -0.37", "Al 0.92 0.53 0.37", "C 2.31 -0.55 -0.39", "C 0.68 2.28 -0.39", "C 0.68 0.39 2.27", "Si -2.65 0.54 0.38", "Si -0.86 -0.50 -2.83", "Si -0.86 -2.96 0.53"], "next_state_found": {"method": "HSE06, with r²SCAN's change to the finer mesh in its energy", "higher_by_eV": {"HSE06": 0.04}, "net_spin_μB": 1, "structure": "One Al lies on a 4-fold site of Si, with 3 C at 1.92 Å and 1 Cl at 2.25 Å. One Cl lies on a 4-fold site of C, with 3 Si at 2.17 to 2.61 Å and 1 Al at 2.25 Å. Those two atoms are 2.25 Å apart. Of the host's other atoms, these have drawn together: Si–Si from 3.08 to 2.48 Å, Si–Si from 3.08 to 2.47 Å and Si–Si from 3.08 to 2.49 Å. Its largest moments, in μB, are 0.31 on Si."}}, {"method": "HSE06, with r²SCAN's change to the finer mesh in its energy", "charge": -2, "stable_for_fermi_levels_eV": [3.11, 3.14], "net_spin_μB": 0, "structure": "One Cl lies on a 4-fold site of C, with 3 Si at 2.14 to 2.61 Å and 1 Al at 2.24 Å. One Al lies on a 4-fold site of Si, with 3 C at 1.92 to 1.93 Å and 1 Cl at 2.24 Å. Those two atoms are 2.24 Å apart. Of the host's other atoms, these have drawn together: Si–Si from 3.08 to 2.50 Å, Si–Si from 3.08 to 2.48 Å, Si–Si from 3.08 to 2.48 Å, Si–Si from 3.08 to 2.49 Å and Si–Si from 3.08 to 2.49 Å, and 1 more pairs.", "energy_eV": {"HSE06": -719.307}, "of_which_Kumagai_Oba_correction_eV": 0.363, "nearest_atoms": ["Cl -0.92 -0.53 -0.36", "Al 0.92 0.53 0.36", "C 2.33 -0.55 -0.38", "C 0.69 2.28 -0.38", "C 0.69 0.40 2.27", "Si -2.63 0.53 0.38", "Si -0.85 -2.95 0.53", "Si -0.85 -0.50 -2.97"], "next_state_found": {"method": "HSE06, with r²SCAN's change to the finer mesh in its energy", "higher_by_eV": {"HSE06": 0.32}, "net_spin_μB": 0, "structure": "One Al lies on a 4-fold site of Si, with 3 C at 1.92 to 1.93 Å and 1 Cl at 2.23 Å. One Cl lies on a 4-fold site of C, with 3 Si at 2.14 to 2.62 Å and 1 Al at 2.23 Å. Those two atoms are 2.23 Å apart. Of the host's other atoms, these have drawn together: Si–Si from 3.08 to 2.49 Å, Si–Si from 3.08 to 2.46 Å, Si–Si from 3.08 to 2.46 Å, Si–Si from 3.08 to 2.46 Å and Si–Si from 3.08 to 2.48 Å, and 1 more pairs."}}, {"method": "HSE06, with r²SCAN's change to the finer mesh in its energy", "charge": -3, "stable_for_fermi_levels_eV": null, "net_spin_μB": 1, "structure": "One Al lies on a 4-fold site of Si, with 3 C at 1.93 to 1.94 Å and 1 Cl at 2.20 Å. One Cl lies on a 4-fold site of C, with 1 Al at 2.20 Å and 3 Si at 2.34 to 2.59 Å. Those two atoms are 2.20 Å apart. Of the host's other atoms, these have drawn together: Si–Si from 3.08 to 2.48 Å, Si–Si from 3.08 to 2.50 Å, Si–Si from 3.08 to 2.49 Å, Si–Si from 3.08 to 2.51 Å and Si–Si from 3.08 to 2.49 Å, and 1 more pairs. Its largest moments, in μB, are 0.28 on Si.", "energy_eV": {"HSE06": -715.576}, "of_which_Kumagai_Oba_correction_eV": 0.975}], "search": {"charges_tried": [-4, -3, -2, -1, 0, 1, 2, 3, 4], "r2SCAN_relaxations_in_the_small_cell": 478, "r2SCAN_relaxations_in_the_main_cell": 49, "HSE06_relaxations": 20}, "host_crystal": {"lattice": "relaxed in r²SCAN", "primitive_cell_Å": ["3.0775 0.0000 0.0000", "-1.5388 2.6652 0.0000", "0.0000 0.0000 10.0765"], "atoms_Å": ["Si 0.0000 0.0000 10.0762", "Si 0.0000 0.0000 5.0380", "Si 0.0000 1.7768 2.5194", "Si 1.5388 0.8884 7.5577", "C 0.0000 0.0000 1.8885", "C 0.0000 0.0000 6.9268", "C 0.0000 1.7768 4.4143", "C 1.5388 0.8884 9.4526"], "static_permittivity_in_r2SCAN_xx_yy_zz": [9.7, 9.7, 10.4], "supercells": {"small": {"atoms": 96, "nearest_image_Å": 10.7}, "main": {"atoms": 160, "nearest_image_Å": 12.3, "matrix": [[0, 4, 0], [2, -1, -1], [-5, -2, 0]], "k_point": [0.188, 0.145, 0.25]}, "large": {"atoms": 320, "nearest_image_Å": 15.9}}}, "notes_on_the_results": {"notes_with_values_in_HSE06_unless_they_name_another_method": ["Cl_C(+1) has another spin within 0.1 eV, so its spin is undecided."]}, "run_times": ["search of many r²SCAN relaxations, four at a time, in the small cell, 14 runs (96 atoms): 266 to 1,647 s each on 16 vCPUs (AMD EPYC).", "r²SCAN relaxation, in the main cell, 53 runs: 28 to 160 s each on 8 vCPUs (AMD EPYC, Intel Xeon).", "HSE06 band edges, in the primitive cell (8 atoms): 8 s on 32 vCPUs (AMD EPYC).", "r²SCAN band edges, in the primitive cell, 2 runs (8 atoms): 6 to 10 s each on 32 vCPUs (AMD EPYC).", "HSE06 relaxation, in the main cell, 21 runs: 5 to 13 s each on one H100.", "r²SCAN single point, in the main cell on 2×2×2 k-points, 37 runs: 23 to 163 s each on 16 vCPUs (AMD EPYC, Intel Xeon).", "r²SCAN single point, in the main cell, 15 runs: 23 to 55 s each on 8 vCPUs (AMD EPYC).", "r²SCAN relaxation, in the large cell: 31 s on 32 vCPUs (AMD EPYC).", "r²SCAN relaxation, in the large cell, 5 runs: 5 to 8 s each on one H100."]}